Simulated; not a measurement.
{"material": "amorphous Si₉₅H₅ at 2.243 g/cm³", "nominal_atomic_percent": {"H": 5.0, "Si": 95.0}, "how_its_cells_were_made": "Learned potentials (NEPs) cooled 6 melts of about 104 atoms (starting temperature 2100 to 2300 K) at 4.7 to 300 K/ps, at the stated density. Of several coolings of each, the amorphous one of lowest energy was annealed by the learned potential PET-MAD. The amorphous ones were 2 from NEP89 and 4 from the NEP fitted to PBEsol. VASP, in r²SCAN+rVV10 without spin, then relaxed each glass's atoms at 0 K. Springs hindered gas molecules from forming while it was hot. The density is an input. So fast a quench leaves far more dangling bonds than a real film has, and the composition may really crystallise or unmix.", "cell": "Number 4 of 6. One cell's values scatter about the glass's.", "atoms_in_the_cell": {"H": 4, "Si": 97}, "structure": {"method": "A learned potential's quench, last relaxed in r²SCAN+rVV10 by our DFT code.", "cubic_cell_side_angstrom": 12.641, "positions_angstrom": {"H": [[0.64, 8.86, 9.74], [5.14, 0.85, 0.3], [9.26, 12.47, 7.27], [4.36, 0.67, 9.34]], "Si": [[11.33, 0.48, 3.19], [5.15, 11.28, 4.92], [1.22, 0.3, 11.78], [1.47, 1.71, 1.09], [4.2, 8.75, 8.26], [9.22, 2.73, 6.19], [10.34, 8.57, 0.36], [11.76, 11.85, 11.95], [4.21, 5.84, 0.66], [8.45, 9.9, 0.94], [2.3, 9.42, 7.19], [8.86, 1.77, 9.74], [7.3, 3.72, 9.54], [4.94, 2.03, 6.9], [4.41, 12.05, 10.15], [7.73, 6.36, 2.15], [10.84, 4.59, 9.01], [2.3, 8.24, 3.03], [10.58, 10.91, 10.08], [7.31, 3.05, 0.45], [1.77, 2.07, 4.63], [11.81, 2.25, 1.66], [4.52, 2.82, 2.45], [2.91, 11.28, 5.88], [8.99, 0.15, 3.11], [0.23, 3.75, 11.27], [0.81, 6.8, 4.12], [10.57, 9.53, 6.59], [11.76, 10.99, 8.06], [2.96, 1.14, 2.78], [4.23, 6.82, 2.86], [7.68, 7.63, 7.89], [11.57, 6.83, 9.49], [1.06, 10.1, 9.01], [5.44, 6.99, 7.44], [5.07, 3.26, 8.89], [8.73, 4.31, 7.82], [4.02, 5.22, 8.1], [3.03, 9.38, 12.03], [1.93, 5.28, 6.9], [5.35, 3.89, 5.41], [7.72, 5.59, 11.12], [10.63, 6.0, 5.53], [5.45, 12.21, 12.23], [8.16, 9.63, 6.78], [0.96, 4.0, 0.84], [8.2, 7.66, 10.11], [2.34, 11.19, 10.71], [8.51, 12.09, 10.06], [10.77, 9.65, 4.22], [7.33, 11.48, 8.0], [6.93, 9.63, 4.67], [11.32, 3.65, 5.65], [10.3, 8.53, 10.64], [4.59, 10.43, 0.82], [4.11, 7.88, 10.48], [1.44, 8.45, 0.85], [1.75, 6.2, 0.14], [10.58, 2.95, 10.87], [7.76, 11.8, 12.28], [3.69, 3.34, 10.83], [10.62, 1.19, 12.63], [11.6, 7.44, 7.17], [10.24, 4.21, 1.77], [6.4, 8.96, 0.4], [6.36, 7.45, 3.74], [8.68, 10.44, 3.25], [6.35, 5.99, 5.54], [0.87, 5.92, 10.6], [3.18, 5.69, 10.2], [12.17, 9.97, 0.86], [0.06, 3.92, 7.6], [1.99, 10.51, 3.8], [1.64, 2.14, 10.39], [3.86, 11.55, 2.84], [8.45, 0.99, 0.89], [12.19, 1.48, 5.09], [7.95, 4.08, 2.47], [12.05, 0.56, 7.34], [1.15, 1.86, 8.13], [5.6, 10.4, 9.07], [8.5, 6.09, 6.4], [2.76, 1.12, 6.54], [6.38, 6.6, 0.23], [7.9, 1.33, 4.82], [1.16, 7.48, 6.38], [1.74, 4.53, 4.66], [9.85, 1.15, 7.71], [3.84, 4.67, 3.79], [4.89, 3.53, 0.26], [6.39, 0.24, 6.25], [12.38, 10.95, 3.03], [10.1, 6.64, 1.82], [9.19, 4.18, 12.26], [6.5, 2.82, 3.74], [6.28, 8.87, 10.72], [11.19, 7.36, 3.74]]}}, "density": {"method": "It's an input.", "g_per_cm3": 2.24}, "pressure": {"method": "The static pressure at that density, in r²SCAN+rVV10 by our DFT code.", "known_error": "It was within 1.5 GPa of VASP's in 19 films. It depends on the quench, and isn't a prediction of a deposited film's stress.", "gpa": -0.9}, "thermal_conductivity": {"method": "Calculated by the harmonic theory of Allen and Feldman, in r²SCAN+rVV10 without spin, by our plane-wave PAW DFT code. That relaxed the cell's atoms again at its volume, to 0.003 eV/Å, and found its force constants by perturbation theory, at 500 eV and the k-point (¼, ¼, ¼). They were interpolated to 4×4×4 wavevectors. The long-ranged forces of the Born charges are left out in this cell, where the filled and empty levels at that k-point, which may be a defect's, lie within 0.5 eV, and the levels there are smeared by 0.05 eV. A mode's diffusivity sums its couplings to the others by the heat flux, and we gave that sum's delta function a Gaussian's standard deviation of 1.1 meV, which is four spacings of the lower half of the modes. The modes have Bose–Einstein statistics, and the structure is frozen at every temperature. Anharmonicity, the long free paths of sound waves, any electrons' heat and a film's interfaces are left out.", "known_error": "It failed its check, and can read far too low. For 17 films of silicon nitride, silicon and carbon at room temperature, it gave a median 0.7 of the measured value, and 0.4 to 1.0 for eight in ten. It told them apart no better than one constant does. Hydrogenated silicon came out at a third of the measured value, and a bulk diamond-like carbon at under a tenth. Three carbon films read 0.8 to 1.5 at room temperature, and 0.4 to 0.9 at 100 K.", "cautions": ["Some of these results are doubtful; see the notes after them."], "at_300_k_w_per_m_k": 0.78, "along_x_y_and_z_at_300_k_w_per_m_k": [0.812, 0.827, 0.699], "by_temperature_w_per_m_k": {"100 K": 0.471, "150 K": 0.619, "200 K": 0.702, "250 K": 0.75, "300 K": 0.78, "400 K": 0.812, "500 K": 0.828, "600 K": 0.838}, "notes_on_the_results": {"cautions": ["In this cell, halving or doubling the Gaussian changes the value at 300 K by 12%.", "In this cell, halving or doubling the Gaussian changes the value at 100 K by 18%."]}}, "run_times": ["r²SCAN+rVV10 relaxation, perturbation theory and Allen–Feldman sums in our DFT code (101 atoms): 1,457 s on 16 vCPUs (AMD EPYC)."]}